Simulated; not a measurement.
{"formula": "KMnSn3O8", "space_group": "Cm", "property": "magnetic ground state among collinear orders", "method": {"name": "r²SCAN+U (U = 1.7 eV on Mn)", "program": "dft", "known_error": "On oxides and halides with a U in our tests, it told rightly whether a magnet has a net moment or is an antiferromagnet in 158 of 184, missed measured ordered moments by 0.3 μB on average, and gave an order to 10 of 11 that really have none. Its competing phases and elements may have used any of our builds. Put on one zero, their energies agreed within 0.13 meV per atom in nine of ten, but about one magnetic run in fifty ended in another state."}, "notes": ["The moments are spins alone, and a site's is that within a sphere whose radius is about 0.4 of its atom's shortest bond.", "A label such as O2 counts that element's sites, in the structure's order.", "The values with spin–orbit coupling rest on a further run, with no atom moved and the spins started along c. All the others leave it out.", "In our tests on oxides, the gap in r²SCAN with a U missed measured ones by 0.5 eV on average, and was about as often too wide as too narrow."], "caution": "Some of these results are doubtful; see the notes after them.", "structure": {"cell": {"a": 14.482, "b": 3.209, "c": 10.243, "beta": 134.04}, "sites": [["K", "2a", 0, 0, 0], ["Mn", "2a", 0.3189, 0, 0.1718], ["Sn", "2a", 0.1287, 0, 0.4683], ["Sn", "2a", 0.6564, 0, 0.8202], ["Sn", "2a", 0.8348, 0, 0.4954], ["O", "2a", 0.0288, 0, 0.6941], ["O", "2a", 0.2883, 0, 0.9541], ["O", "2a", 0.323, 0, 0.3609], ["O", "2a", 0.3288, 0, 0.6252], ["O", "2a", 0.6382, 0, 0.3401], ["O", "2a", 0.6585, 0, 0.6233], ["O", "2a", 0.6814, 0, 0.0389], ["O", "2a", 0.9406, 0, 0.2821]], "relaxed_in": "r²SCAN+U (U = 1.7 eV on Mn)", "starting_structure": "a calculated one from the Materials Project"}, "values": {"magnetic_order": "ferromagnetic", "kind_of_order_is_decided_in_this_method": false, "net_moment_μB_per_formula_unit": 4.0, "magnetisation_T": 0.27, "site_moments_μB": {"Mn": 3.34, "O2": -0.04, "O7": 0.04, "O8": 0.06}, "with_spin_orbit": {"sizes_of_spin_moments_μB": {"Mn": 3.34}, "net_spin_moment_μB_per_formula_unit": 4.0}, "without_it_on_the_same_k_points": {"sizes_of_spin_moments_μB": {"Mn": 3.34}, "net_spin_moment_μB_per_formula_unit": 4.0}, "list_of_orders": [{"order": "parallel spins", "energy_meV_per_magnetic_atom": 0}, {"order": "spins opposed in none of the Mn–Mn pairs at 3.21 Å, none at 7.42 Å and all at 7.54 Å", "energy_meV_per_magnetic_atom": 0.3}, {"order": "spins opposed in none of the Mn–Mn pairs at 3.21 Å, all at 7.42 Å and none at 7.54 Å", "energy_meV_per_magnetic_atom": 0.3}, {"order": "spins opposed in none of the Mn–Mn pairs at 3.21 Å, all at 7.42 Å and all at 7.54 Å", "energy_meV_per_magnetic_atom": 0.6}, {"order": "spins opposed in all of the Mn–Mn pairs at 3.21 Å, half at 7.42 Å and half at 7.54 Å", "energy_meV_per_magnetic_atom": 28}]}, "ground_state": {"method": "r²SCAN+U", "program": "dft", "energy_above_hull_meV_per_atom": 27}, "notes_on_the_results": {"notes": ["By their coarse meshes of k-points, the list's energies can be several meV off.", "Another structure of this formula, one from the Materials Project in space group P1, lies 14 meV per atom below the crystal.", "The magnetic order is undecided, since the lowest states are too close to rank with confidence. One of them has opposed spins and no net moment, and the values are for another.", "This is the lowest state found from seven collinear starts. The list's distances and energies, per Mn, are from rougher runs with fewer k-points, on the structure relaxed from parallel spins. With the full k-points, and relaxed only where that promised a gain, the best other state lies 0.3 meV per Mn higher. The gap depends on the order: in r²SCAN+U and on the same k-points, another state, with opposed spins and no net moment, has a gap that is 0.13 eV wider. The list leaves out further states, from +12.3 up.", "The electrons with a U may settle in several states, and this is the lowest that a search found in this cell."]}}